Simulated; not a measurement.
{"formula": "Y5Ga3", "space_group": "P4/ncc", "property": "a calculation that gave no result", "of": {"calculation": "magnetocrystalline anisotropy", "settings": {"functional": "r2SCAN", "self-consistent": false}}, "method": {"name": "magnetocrystalline anisotropy, for the crystal as relaxed in r²SCAN", "program": "dft"}, "caution": "The crystal's structure or ground state is in some doubt; see the notes after the results.", "structure": {"origin_choice": 2, "cell": {"a": 7.644, "c": 14.175}, "sites": [["Y", "4c", 0.25, 0.25, 0.2363], ["Y", "16g", 0.0878, 0.5726, 0.3961], ["Ga", "4c", 0.25, 0.25, 0.0044], ["Ga", "8f", 0.1282, 0.8718, 0.25]], "relaxed_in": "r²SCAN", "starting_structure": "a measured one from the Crystallography Open Database"}, "ground_state": {"method": "r²SCAN", "program": "dft", "energy_above_hull_meV_per_atom": 10, "magnetic_order": "ferromagnetic", "kind_of_order_is_decided_in_this_method": false}, "notes_on_the_results": {"notes": ["The anisotropy is not settled, since the spins' response to spin–orbit coupling could not be solved.", "The remaining notes are on the crystal's structure and ground state.", "The magnetic order is undecided, since the lowest states are too close to rank with confidence. DFT often gives a metal weak moments that the real one lacks, so this one's may not be real."]}, "run_times": {"this_calculation": ["r²SCAN single point with force-theorem magnetic anisotropy, stopped by an error, 2 runs (32 atoms, 75 k-points, spin-polarised): 8.9 to 12 min each on 16 vCPUs (Intel Xeon)."]}}